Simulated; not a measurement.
{"formula": "MnSb2S4", "space_group": "C2/m", "property": "effective masses", "method": {"name": "r²SCAN+rVV10 without spin–orbit coupling or phonons, as the bare bands' conductivity masses, averaged over each edge's carriers at 300 K", "program": "The DFT code and BoltzTraP2 26.3.1", "known_error": "We have no test on magnets, whose masses depend strongly on the functional."}, "notes": ["A carrier's mass is the harmonic mean over directions.", "The distance to the next band is the least at one k-point, among the states within 0.1 eV of the edge.", "The masses are averaged over magnetic domains.", "Spin–orbit coupling on its heavy atoms can change the masses markedly.", "The moments are held in their order, which a real crystal may have lost at 300 K. Another order, even of nearly the same energy, can halve or double a heavy mass.", "The remaining notes are on the crystal's structure and ground state.", "A non-collinear magnetic order, of which none was calculated, may be lower.", "Without a U, the gap in r²SCAN+rVV10 of a compound with moments on an open d shell can be several times too narrow.", "r²SCAN+rVV10 can choose the wrong magnetic order, or give one to a crystal that really has none."], "values": {"electron_mass_mₑ": 0.49, "electron_masses_by_direction_mₑ": {"along b": 0.22, "at 23° from the normal to the ab plane": 1.2, "at 23° from a": 1.6}, "electron_density_of_states_mass_mₑ": 1.5, "effective_density_of_conduction_states_at_300_K_per_cm3": 4.8e+19, "distance_to_the_next_conduction_band_of_its_spin_eV": 0.01, "hole_mass_mₑ": 0.81, "hole_masses_by_direction_mₑ": {"at 7° from a": 0.54, "along b": 0.79, "at 7° from the normal to the ab plane": 1.6}, "hole_density_of_states_mass_mₑ": 1.0, "effective_density_of_valence_states_at_300_K_per_cm3": 2.6e+19, "distance_to_the_next_valence_band_of_its_spin_eV": 0.09}, "structure": {"cell": {"a": 12.557, "b": 3.802, "c": 15.074, "beta": 113.93}, "sites": [["Mn", "2a", 0, 0, 0], ["Mn", "2c", 0, 0, 0.5], ["Sb", "4i", 0.2313, 0, 0.3736], ["Sb", "4i", 0.3547, 0, 0.1305], ["S", "4i", 0.0069, 0, 0.1674], ["S", "4i", 0.1608, 0, 0.6724], ["S", "4i", 0.3442, 0, 0.9624], ["S", "4i", 0.3876, 0, 0.5411]], "relaxed_in": "r²SCAN+rVV10", "starting_structure": "a calculated one from the Materials Project"}, "ground_state": {"method": "r²SCAN+rVV10", "program": "dft", "energy_above_hull_meV_per_atom": 2, "magnetic_order": "antiferromagnetic"}, "notes_on_the_results": {"notes": ["The magnetic cell is twice as large as the crystal's primitive cell. That folds the bands, so the next band can be the same one, brought from another wavevector."]}, "run_times": {"this_property": ["r²SCAN+rVV10 single point with band energies, 6 runs (28 atoms, 72 k-points, spin-polarised): from 83 s (bands at 51 k-points) to 8.9 min (bands at 251 k-points) on 16 vCPUs, summing to 22 min.", "BoltzTraP2, band interpolation and Boltzmann transport (28 atoms, 14 bands, 532 irreducible k-points): 6 s on 4 vCPUs (Intel Xeon).", "Together these used 5.8 vCPU-hours."]}}